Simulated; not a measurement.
{"formula": "LiTl2GdCl6", "space_group": "P-1", "property": "Mössbauer parameters", "of": {"nucleus": "155Gd"}, "method": {"name": "r²SCAN+rVV10", "program": "dft", "known_error": "In our tests its isomer shifts missed 17 measured ones by 0.02 mm/s on average, of a range of 0.7."}, "notes": ["The parameters are for atoms at rest. Velocities are for the γ ray of 86.5 keV. The coupling is eQVzz, for the ground level's tabulated quadrupole moment Q of +1270 mb (Stone, IAEA, INDC(NDS)-0833, 2021).", "The isomer shift is against a source in SmPd₃, from the density at the nucleus by a straight line that is fitted to the measured shifts of 17 sites. Thirteen of those sites are in closely related silicides, and none is in an oxide. In our tests on three metals, Vzz was 0.4 to 1.6 times the measured one.", "Spin–orbit coupling is left out, which can move the gradients at and beside Tl and Gd. In our tests it moved some heavy elements' by next to nothing, and Bi's in Bi₂Se₃ by over half.", "The gradients are those of the magnetic state, whose order, uneven filling of the orbitals or slight distortion can give a site a gradient or an asymmetry that the structure's symmetry forbids.", "The remaining notes are on the crystal's structure and ground state.", "Without spin–orbit coupling, the gap in r²SCAN+rVV10 of a halide of Tl or Pb is typically about 10% too narrow.", "With spin–orbit coupling a gap in r²SCAN+rVV10 is usually too narrow, so it needn't be nearer the real one than the gap without.", "r²SCAN+rVV10 can choose the wrong magnetic order, or give one to a crystal that really has none."], "caution": "The crystal's structure or ground state is in some doubt; see the notes after the results.", "structure": {"cell": {"a": 7.249, "b": 7.247, "c": 7.092, "alpha": 119.07, "beta": 119, "gamma": 58.57}, "sites": [["Li", "1h", 0.5, 0.5, 0.5], ["Tl", "2i", 0.2461, 0.2538, 0.744], ["Gd", "1a", 0, 0, 0], ["Cl", "2i", 0.2003, 0.8009, 0.3154], ["Cl", "2i", 0.242, 0.2634, 0.2616], ["Cl", "2i", 0.3224, 0.6928, 0.8077]], "relaxed_in": "r²SCAN+rVV10", "starting_structure": "a guess, made by putting other elements into another crystal's structure, and relaxing or resizing it with learned potentials"}, "values": {"sites": {"Gd": {"isomer_shift_mm_per_s": 0.51, "quadrupole_coupling_mm_per_s": 0.73, "Vzz_1e21_V_per_m2": 1.66, "asymmetry": 0.11}}}, "ground_state": {"method": "r²SCAN+rVV10", "program": "dft", "energy_above_hull_meV_per_atom": 29, "magnetic_order": "ferromagnetic", "kind_of_order_is_decided_in_this_method": false}, "notes_on_the_results": {"notes": ["No hyperfine field is given, since in our tests at Eu and Gd its contact part was 3 to 8 times the whole measured field.", "The remaining notes are on the crystal's structure and ground state.", "The crystal's relaxation began in space group P-1 with 20 atoms in the primitive cell, and ended within 0.03 Å of a smaller cell in that group.", "The magnetic order is undecided, since the lowest states are too close to rank with confidence. The spins lie 7.1 Å or more apart and hardly couple, so they would be paramagnetic at all but the lowest temperatures."]}, "run_times": {"this_property": ["r²SCAN+rVV10 single point with electric field gradients (20 atoms, 75 k-points, spin-polarised): 2.6 min on 16 vCPUs (Intel Xeon)."]}}